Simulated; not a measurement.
{"formula": "KCOF3", "space_group": "P2_1/c", "property": "spin–orbit splittings at the band edges", "method": {"name": "r²SCAN with spin–orbit coupling", "program": "dft", "known_error": "In our tests on 11 semiconductors with no atom heavier than tellurium, r²SCAN's split-off energies were typically 5% under the measured ones (in Carrier and Wei, arXiv:cond-mat/0403409), while its gaps are usually too narrow, and its spin splittings have had only one test against measurement (Sakano et al., arXiv:1205.3005)."}, "notes": ["The bands, and so the gap, were made self-consistent with spin–orbit coupling, with no atom moved.", "The crystal has an inversion, which with time reversal keeps every level twofold, so no band's spins are split.", "Coordinates of k are in the reciprocal axes of the conventional cell.", "The remaining notes are on the crystal's structure and ground state.", "The gap of a halide in r²SCAN is typically 25 to 35% too narrow, by our tests."], "values": {"r²SCAN_gap_without_the_coupling_eV": 7.46, "r²SCAN_gap_with_the_coupling_eV": 7.46, "valence_top_at": "zone-boundary point k = (0, 0.5, 0.5)", "conduction_bottom_at": "Γ", "valence_spin_splitting_meV": 0, "valence_spin_splitting_coefficient_α_eV_Å": 0, "conduction_spin_splitting_meV": 0, "conduction_spin_splitting_coefficient_α_eV_Å": 0}, "structure": {"cell": {"a": 5.53, "b": 7.068, "c": 8.42, "beta": 91.02}, "sites": [["K", "4e", 0.228, 0.1548, 0.1738], ["C", "4e", 0.2379, 0.6979, 0.0765], ["O", "4e", 0.0558, 0.705, 0.5892], ["F", "4e", 0.277, 0.5586, 0.1948], ["F", "4e", 0.2629, 0.5955, 0.9358], ["F", "4e", 0.463, 0.7005, 0.5848]], "relaxed_in": "r²SCAN", "starting_structure": "a calculated one from the Materials Project"}, "ground_state": {"method": "r²SCAN", "program": "dft", "energy_above_hull_meV_per_atom": 7, "magnetic_order": "none"}, "notes_on_the_results": {"notes": ["Without the coupling, neither edge is a threefold level that lies clear of the other bands, so no split-off energy is given."]}, "run_times": {"this_property": ["r²SCAN+SOC single point with band energies (24 atoms, 36 k-points, with a search for the band edges over many further k-points): 11 s on 16 vCPUs (AMD EPYC)."]}}